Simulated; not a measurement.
{"formula": "Pb2SiO4", "space_group": "C2/c", "property": "relaxed structure and formation energy", "method": {"name": "r²SCAN", "program": "dft", "known_error": "On oxides and halides in our tests, it missed measured formation enthalpies by 0.07 eV per atom and volumes by 1% on average. Its competing phases and elements may have used any of our builds. Put on one zero, their energies agreed within 0.13 meV per atom in nine of ten, but about one magnetic run in fifty ended in another state."}, "notes": ["A learned potential took the relaxation's first steps, and DFT finished it. No distortion of lower symmetry was looked for, except any that an order of spins or orbitals brings, so the crystal may be unstable against one.", "The values with spin–orbit coupling rest on a further run, with no atom moved. All the others leave it out. In our tests on four compounds of Pb, formation energies lay 0.12 eV per atom below measured enthalpies on average without the coupling, and 0.03 below with it.", "The hull is built from a list of measured and predicted phases of these elements, in the same method. Most of those were relaxed by a learned potential and then loosely by DFT, which in a few left the potential's cell as it was.", "Without spin–orbit coupling, which lowers free atoms of Tl, Pb, Bi and Po, the cohesive energy is too high.", "A label such as Pb1 counts that element's sites, in the structure's order.", "The formation energy is relative to fcc Pb, diamond Si and O₂ molecules.", "The gap in r²SCAN is typically 20 to 30% too narrow, by our tests.", "With spin–orbit coupling a gap in r²SCAN is usually too narrow, so it needn't be nearer the real one than the gap without."], "caution": "Some of these results are doubtful; see the notes after them.", "values": {"formation_energy_eV_per_atom": -2.053, "energy_above_hull_meV_per_atom": 0, "cohesive_energy_eV_per_atom": 5.15, "band_gap_eV": 3.13, "gap_is_direct": true, "least_direct_gap_eV": 3.13, "density_g_per_cm3": 7.46, "volume_Å3_per_atom": 16.09, "magnetic_order": "none", "formation_energy_with_spin_orbit_eV_per_atom": -1.975, "band_gap_with_spin_orbit_eV": 2.99, "least_direct_gap_with_spin_orbit_eV": 2.99, "dimensions_of_bonding": 3, "is_polar": false, "nearest_neighbours_Å": {"Si–O": 1.62, "Pb–O": 2.2}, "neighbours": {"Pb1": "6 O (3 at 2.28 to 2.40 and 3 at 2.79 to 2.94 Å)", "Pb2": "4 O (3 at 2.27 to 2.31 and 1 at 2.80 Å) [PbO₄, all to one side, with angles of 70 to 125°; 3 more O at 3.24 to 3.27 Å]", "Pb3": "5 O (3 at 2.20 to 2.32 and 2 at 3.00 to 3.04 Å) [distorted PbO₃ trigonal pyramid; 1 more O at 3.28 Å]", "Pb4": "5 O (3 at 2.21 to 2.36 and 2 at 2.77 to 2.80 Å) [1 more O at 3.27 Å]", "Si1 and Si2": "4 O at 1.62 to 1.64 Å [SiO₄ tetrahedron]", "O1 and O2": "2 Si at 1.64 Å (143 to 144° apart)", "O3": "2 Si at 1.64 Å (172° apart)", "O4, O5 and O7": "1 Si at 1.62 to 1.63 Å and 3 Pb (1 at 2.30 to 2.35 and 2 at 2.77 to 3.00 Å)", "O6": "1 Si at 1.62 Å and 2 Pb at 2.36 and 2.79 Å", "O8 and O9": "4 Pb at 2.20 to 2.40 Å"}, "shortest_distances_of_other_pairs_Å": {"Si–Si": 3.12, "Pb–Pb": 3.46, "Pb–Si": 3.51}, "lowest_mixture_of_other_formulas": [{"formula": "Pb3Si2O7", "space_group": "R-3c", "share_of_atoms": 0.857, "formation_energy_eV_per_atom": -2.186, "structure_is_from": "the Materials Project"}, {"formula": "PbO", "space_group": "P4/nmm", "share_of_atoms": 0.143, "formation_energy_eV_per_atom": -1.248, "structure_is_from": "the Materials Project"}], "energy_above_that_mixture_meV_per_atom": -1}, "measured": ["Measured on Pb2SiO4 (monoclinic): density 7.6 g/cm³ (298 K).", "Measured on Pb2SiO4 (phase not stated): density 7.6 g/cm³.", "Measured on Pb2SiO4 (P2/m): density 7600 kg/m³.", "Measured on Pb2SiO4 (phase not stated): formation enthalpy -312.7 kcal/mol (298 K).", "Measured on SiPb2O4 (C2): volume 16.01 Å³/atom (diffraction)."], "structure": {"cell": {"a": 12.248, "b": 7.603, "c": 19.499, "beta": 96.94}, "sites": [["Pb", "8f", 0.1207, 0.1255, 0.4834], ["Pb", "8f", 0.1242, 0.3761, 0.9911], ["Pb", "8f", 0.1995, 0.1231, 0.1552], ["Pb", "8f", 0.2323, 0.3736, 0.6572], ["Si", "8f", 0.0234, 0.1595, 0.8305], ["Si", "8f", 0.0234, 0.4106, 0.3305], ["O", "4e", 0, 0.3428, 0.25], ["O", "4e", 0, 0.9082, 0.25], ["O", "8f", 0.031, 0.3746, 0.8283], ["O", "8f", 0.079, 0.3557, 0.1281], ["O", "8f", 0.0797, 0.106, 0.6288], ["O", "8f", 0.1388, 0.0866, 0.8688], ["O", "8f", 0.1393, 0.3389, 0.3688], ["O", "8f", 0.2031, 0.376, 0.543], ["O", "8f", 0.2047, 0.1265, 0.0428]], "relaxed_in": "r²SCAN", "before_relaxation": {"source": "a calculated one from the Materials Cloud three-dimensional crystals database, as copied in the data set Massive Atomic Diversity", "space_group": "C2/c", "cell": {"a": 12.133, "b": 7.61, "c": 19.517, "beta": 97.65}, "sites": [["Pb", "8f", 0.1197, 0.1246, 0.4815], ["Pb", "8f", 0.1218, 0.3746, 0.9912], ["Pb", "8f", 0.2077, 0.1221, 0.1552], ["Pb", "8f", 0.2301, 0.3736, 0.6568], ["Si", "8f", 0.0213, 0.1591, 0.8306], ["Si", "8f", 0.0216, 0.4092, 0.3307], ["O", "4e", 0, 0.3384, 0.25], ["O", "4e", 0, 0.9116, 0.25], ["O", "8f", 0.0295, 0.3751, 0.8273], ["O", "8f", 0.0837, 0.357, 0.129], ["O", "8f", 0.0851, 0.1092, 0.6301], ["O", "8f", 0.1382, 0.0878, 0.8713], ["O", "8f", 0.1393, 0.3394, 0.3711], ["O", "8f", 0.2007, 0.3756, 0.5422], ["O", "8f", 0.2053, 0.1257, 0.0422]]}}, "notes_on_the_results": {"notes": ["Its formula gives only the ratio of its atoms. Judged by their distances, some form Si4O12 groups.", "Through its 4 to 6 O, each Pb shares a face with 0 to 1 Pb, edges with 4 Pb, and corners with 0 to 4 Pb (Pb–O–Pb 108 to 131°) and 1 to 4 Si. Through its 4 O, each Si shares corners with 6 Pb and 2 Si (Si–O–Si 143 to 172°).", "No other structure of this formula was found to lie lower.", "No moments survive from a start with parallel spins.", "The band gap is direct, at the zone-boundary point k = (1, 0, 0). Here k is in the reciprocal axes of the conventional cell.", "Its band edges weren't searched for again with spin–orbit coupling, so its gap with that may be too wide."]}, "run_times": {"relaxation_and_ground_state": ["The learned potential PET-MAD, first guess at the structure, which DFT may not use (56 atoms): 20 s on 4 vCPUs (AMD EPYC).", "r²SCAN single point, 3 runs (56 atoms): from 10 s (9 k-points) to 22 s (42 k-points) on 16 vCPUs (Intel Xeon), summing to 51 s.", "r²SCAN relaxation (56 atoms, 15 k-points, 8 steps): 84 s on 16 vCPUs (Intel Xeon).", "r²SCAN single point with band energies, 2 runs (56 atoms, 15 k-points): 24 s (bands at 14 k-points) and 2.0 min (bands at 48 k-points) on 16 vCPUs (Intel Xeon).", "r²SCAN+SOC single point with band energies (56 atoms, 9 k-points, bands at 9 k-points): 89 s on 16 vCPUs (Intel Xeon).", "Together these used 1.7 vCPU-hours."]}}